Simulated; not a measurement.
{"property": "formation energy and charge levels of a defect in a 2D semiconductor or insulator", "host": "monolayer WSe₂ (2H) under 4% biaxial tension", "formula": "WSe2", "defect": "Cl on a site of Se", "symbol": "Cl_Se", "series": ["Atoms on a site of Se, in monolayer WSe₂ under 4% biaxial tension, with what is put in changing", "Cl_Se in monolayer WSe₂, with the biaxial strain changing"], "method": "Plane-wave PAW DFT in our DFT code, on a free-standing monolayer that repeats only in its plane, with no symmetry and no vibrations. r²SCAN+rVV10 made 54 rough relaxations in a cell of 48 sites at one k-point, from different sites, remade bonds, random moves and net spins, and from the lowest neutral shapes among 120 relaxations in the learned potential PET-MAD and in another. r²SCAN+rVV10 relaxed the lowest few at each charge in the main cell of 108 sites at Γ, and HSE06, which has no dispersion here, relaxed the lowest few of those, and each charge's shape at the next. r²SCAN+rVV10 also tried HSE06's lowest. rev-vdW-DF2 relaxed only r²SCAN+rVV10's lowest, or failing that HSE06's. Each of these three functionals has its own lattice, which is strained and held. Forces were brought under 0.025 eV/Å. The charges from −2 to +2 were tried. The screened hybrid is a single point on HSE06's structure. It is r²SCAN with a share of exact exchange that follows the sheet's calculated screening, from 6% at short range to 100% at long range. Spin–orbit coupling is only in the values that name it, which are single points with any moment along the normal. Each listed charge's lowest state in the main cell was tested by our DFT code's search for lower electronic states. A charged cell is corrected to a lone defect by our own form of the dielectric-slab correction (after Komsa and others, Phys. Rev. X 4, 031044), with r²SCAN+rVV10's static polarisabilities and the far atoms' potentials.", "lab_check_and_known_error": "This kind missed its lab check for levels, sites and ionisation energies, and passed it for the type of doping. The levels were measured by tunnelling in Mo and W dichalcogenides on substrates, while these sheets are free, and are themselves uncertain by 0.1 to 0.35 eV. With spin–orbit shifts added, HSE06's one-electron levels missed 21 measured depths by 0.30 eV on average (14% of the gap, against a mark of 10%), mostly by being shallower, and ordered 87% of clearly different pairs rightly. Its charge transition levels missed 12 by 0.29 eV (15%), the screened hybrid's by 0.27 (14%), and both ordered only 55% rightly. HSE06 had the measured type of doping in 24 of 26 cases, and the site, shape or spin in 10 of 14, some of them measured on thicker crystals, and two hosts' ionisation energies missed by 3% on average. Before doubtful measurements were set aside those were 25 of 29, 10 of 15 and, for three hosts, 6%. No formation energy was checked against a measurement. In r²SCAN+rVV10, and mostly in Mo and W dichalcogenides, a cell about twice as large moved formation energies and levels by 0.02 eV on average (under 1% of the mean energy or gap), though a shallow carrier's can move by 0.2. In that functional VASP repeated 49 formation energies to 0.02 eV on average (0.7% of their mean size), and 99 levels to under 0.01 eV (0.3% of the gap). In 59 cases from across this kind, a search with three times the starts found an HSE06 state that was over 0.1 eV lower (4% of a typical gap) at 10 of 195 charges, by up to 0.85 eV, though at none in a Mo or W dichalcogenide.", "definitions": "A defect counts as named while its guests stay near their sites and no other atom leaves its own by most of a bond. Other defects of the same atoms, such as swaps, weren't searched in full. Charge transition levels are thermodynamic, between the lowest shapes and spins found at each charge, and include the weakly screened energy of charging a sheet in vacuum. Of the band gaps, only the screened hybrid's and G₀W₀'s have that energy too, so a level just beyond another method's edge (a negative depth) can be inside a free sheet's gap. The screened hybrid's depths can be a few tenths of an eV too large, as its gap is mostly wider than G₀W₀'s and lacks spin–orbit coupling. A substrate or a dielectric would narrow the gap, and make donors and acceptors shallower. A carrier spreads over the cell if its mean weight on the outer half of the atoms is over 60% of that on all. A charge that is only such a carrier isn't counted, and a method that doesn't hold a charge has no value for its levels. A defect that is positive at mid-gap acts as a donor, and one that is negative as an acceptor, while a neutral one may still be a deep trap. There two charges are given where a level lies within 0.1 eV, and a neutral defect's spread carrier counts as given up. The screening length is 2π times the in-plane polarisability. One-electron levels are Kohn–Sham eigenvalues above that method's valence band, aligned by the far atoms with no charge correction. They're among the ten bands on either side of the last filled one, less those that spread over the cell. Without spin or spin–orbit coupling each holds two electrons. HSE06's solid reservoirs have r²SCAN+rVV10's cells, which are scaled to its own minimum unless they hold layers, chains or molecules. In a limit that is rich in one of the host's elements, the monolayer sets the other's, and no further compound is considered. A method in which the monolayer is unstable against its elements has no such limits. Heights count from the bent sheet, and nearest atoms are in Å from the defect's middle, with z along the normal. Moments are Hirshfeld's. A small v is a vacancy.", "notes": ["At the charge +2, r²SCAN+rVV10 didn't hold a further hole at the defect.", "At the charge -1, r²SCAN+rVV10 didn't hold a further electron at the defect.", "At the charge -2, r²SCAN+rVV10 didn't hold a further electron at the defect."], "host_values": {"lattice_constants_Å": {"HSE06": [3.419], "r²SCAN+rVV10": [3.431], "rev-vdW-DF2": [3.437]}, "bonds_in_HSE06_Å": {"W–Se": [2.55]}, "band_gap_eV": {"HSE06": 1.49, "screened hybrid": 1.95, "r²SCAN+rVV10": 1.12, "rev-vdW-DF2": 1.09, "r²SCAN+rVV10 with spin–orbit coupling": 0.96}, "valence_band_from_the_vacuum_eV": {"HSE06": -5.59, "screened hybrid": -5.85, "r²SCAN+rVV10": -5.4, "rev-vdW-DF2": -5.42, "r²SCAN+rVV10 with spin–orbit coupling": -5.26}, "static_screening_length_in_r²SCAN+rVV10_Å": 47.7, "formation_energy_eV_per_formula_unit": {"HSE06": -1.8, "r²SCAN+rVV10": -1.48, "rev-vdW-DF2": -1.35}}, "formation_energy_when_neutral_eV": {"caution": "Some of these results are doubtful; see the notes after them.", "from Cl₂ gas and solid Se (P3_121)": {"HSE06": 1.32, "r²SCAN+rVV10": 0.86, "rev-vdW-DF2": 0.87}, "on the two limits": "They are lower bounds, since a guest's own compounds with the host's elements may form first, which can raise them by several eV.", "W-rich, with Cl from Cl₂ gas": {"HSE06": 0.42, "r²SCAN+rVV10": 0.12, "rev-vdW-DF2": 0.19}, "Se-rich, with Cl from Cl₂ gas": {"HSE06": 1.32, "r²SCAN+rVV10": 0.86, "rev-vdW-DF2": 0.87}, "notes_on_the_results": {"caution": ["A carrier spreads over the cell, so this value depends on the cell's size. In r²SCAN+rVV10 it moves by +0.24 eV from Γ to the zone's boundary."]}}, "charge_with_the_Fermi_level_at_mid_gap": {"HSE06": "+1", "screened hybrid": "+1", "r²SCAN+rVV10": "+1", "rev-vdW-DF2": "+1"}, "charges_stable_within_the_gap": {"HSE06": [1, 0], "screened hybrid": [1, 0]}, "charge_transition_levels": [{"transition": "(+1/0)", "caution": "Some of these results are doubtful; see the notes after them.", "from_the_vacuum_eV": {"HSE06": -4.57, "screened hybrid": -4.6, "r²SCAN+rVV10": -4.69, "rev-vdW-DF2": -4.71, "r²SCAN+rVV10 with spin–orbit coupling": -4.69}, "above_the_valence_band_eV": {"HSE06": 1.02, "screened hybrid": 1.24, "r²SCAN+rVV10": 0.71, "rev-vdW-DF2": 0.72, "r²SCAN+rVV10 with spin–orbit coupling": 0.57}, "below_the_conduction_band_eV": {"HSE06": 0.47, "screened hybrid": 0.71, "r²SCAN+rVV10": 0.4, "rev-vdW-DF2": 0.38, "r²SCAN+rVV10 with spin–orbit coupling": 0.39}, "notes_on_the_results": {"caution": ["A carrier spreads over the cell, so this is a shallow, band-like level whose depth is mostly set by the cell's size, above all in the screened hybrid. In r²SCAN+rVV10 it moves by +0.24 eV from Γ to the zone's boundary."]}}], "agreement_of_the_methods": "HSE06, r²SCAN+rVV10 and rev-vdW-DF2 agree on the sign of the formation energy from the elements, and span 0.46 eV, or 35% of the largest. HSE06, screened hybrid, r²SCAN+rVV10 and rev-vdW-DF2 agree on its charge at mid-gap. From the vacuum, the 4 functionals' (+1/0) levels span 0.14 eV, or 9% of HSE06's gap.", "states": [{"charge": 1, "method": "HSE06", "net_spin_μB": 0, "structure": "One Cl lies 0.11 Å inwards from a site of Se, with 3 W at 2.50 Å.", "Bader_charges_e": ["Cl -0.59"], "one_electron_levels_in_the_gap_eV": {"HSE06": [], "r²SCAN+rVV10 with spin–orbit coupling": []}, "charge_correction_eV": 0.69, "nearest_atoms": ["Cl 0.00 0.00 1.51", "W 0.00 -1.98 -0.01", "W -1.72 0.99 -0.01", "W 1.72 0.99 -0.01", "Se 0.00 0.00 -1.61", "Se -1.71 2.96 1.62", "Se 1.71 -2.96 1.62", "Se 1.71 2.96 1.62", "Se -3.42 0.00 1.62", "Se -1.71 -2.96 1.62", "Se 3.42 0.00 1.62"]}, {"charge": 0, "method": "HSE06", "net_spin_μB": 1, "structure": "One Cl lies 0.12 Å inwards from a site of Se, with 3 W at 2.50 Å.", "largest_moments_μB": ["W 0.16", "W 0.14", "W 0.08", "W -0.08", "W 0.07", "W 0.07", "W 0.07"], "Bader_charges_e": ["Cl -0.60"], "electrons_spread_over_the_cell": 1, "one_electron_levels_in_the_gap_eV": {"HSE06": [], "r²SCAN+rVV10 with spin–orbit coupling": []}, "nearest_atoms": ["Cl 0.00 0.00 1.50", "W 1.72 1.00 -0.01", "W 0.00 -1.99 -0.01", "W -1.73 0.99 -0.01", "Se 0.00 0.00 -1.61", "Se 3.41 0.00 1.61", "Se 1.70 -2.96 1.61", "Se 1.71 2.96 1.61", "Se -3.42 0.00 1.61", "Se -1.71 -2.96 1.61", "Se -1.71 2.96 1.61"]}], "lowest_neutral_shapes_of_the_search": [{"method": "r²SCAN+rVV10, roughly, in the small cell", "above_the_lowest_eV": 0.0, "net_spin_μB": 1, "structure": "One Cl lies 0.11 Å inwards from a site of Se, with 3 W at 2.52 (×2) and 2.54 Å."}, {"method": "r²SCAN+rVV10, roughly, in the small cell", "above_the_lowest_eV": 0.08, "net_spin_μB": 1, "structure": "One Cl lies 0.07 Å outwards and 0.25 Å sideways from a site of Se, with 3 W at 2.51 (×2) and 2.99 Å."}], "run_times": ["r²SCAN+rVV10 single point in our DFT code (48 atoms): 34 s on 4 vCPUs (Intel Xeon).", "r²SCAN+rVV10 rough relaxations of the search, up to eight in turn, in our DFT code, 15 runs (48 atoms): 56 to 2,503 s each on 4 vCPUs (AMD EPYC, Intel Xeon).", "relaxations with a learned potential, and not DFT (48 atoms): 5 s on one shared H100.", "relaxations with the learned potential PET-MAD, and not DFT (48 atoms): 91 s on 16 vCPUs (AMD EPYC).", "r²SCAN+rVV10 single point in our DFT code, 4 runs (108 atoms): 76 to 386 s each on 16 vCPUs (Intel Xeon, Intel Xeon 6975P-C).", "r²SCAN+rVV10 relaxation in our DFT code, 10 runs (108 atoms): 61 to 2,687 s each on 16 vCPUs (AMD EPYC, AMD EPYC 9755, Intel Xeon).", "HSE06 single point in our DFT code (108 atoms): 291 s on 16 vCPUs (AMD EPYC 9755).", "HSE06 relaxation in our DFT code, 2 runs (108 atoms): 14 to 29 s each on one H100.", "HSE06 search for a lower electronic state in our DFT code, 2 runs (108 atoms): 74 to 106 s each on one H100.", "r²SCAN+rVV10 search for a lower electronic state in our DFT code, 2 runs (108 atoms): 632 to 1,784 s each on 16 vCPUs (AMD EPYC, Intel Xeon).", "screened hybrid single point in our DFT code (108 atoms): 25 s on one H100.", "screened hybrid single point with a search for a lower electronic state in our DFT code, 2 runs (108 atoms): 49 to 251 s each on one H100.", "rev-vdW-DF2 single point in our DFT code (108 atoms): 64 s on 16 vCPUs (Intel Xeon).", "rev-vdW-DF2 relaxation with a search for a lower electronic state in our DFT code, 2 runs (108 atoms): 96 to 182 s each on 16 vCPUs (AMD EPYC, Intel Xeon).", "r²SCAN+rVV10 spin–orbit single point in our DFT code (108 atoms): 15 s on one H100.", "r²SCAN+rVV10 spin–orbit single point with a search for a lower electronic state in our DFT code, 2 runs (108 atoms): 26 to 93 s each on one H100."]}